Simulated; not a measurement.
{"formula": "Rb2TlAlCl6", "space_group": "P2_1/c", "property": "electric field gradients and quadrupole couplings", "method": {"name": "r²SCAN+rVV10", "program": "dft", "known_error": "In our tests on 74 crystals, 83 quadrupole couplings of various elements lay typically 10% from the measured ones, and within 25% four times in five, though small ones can be far off."}, "notes": ["The gradients are for atoms at rest. Vzz is the tensor's principal value of largest size. A coupling is the size of eQVzz/h, for the isotope's tabulated quadrupole moment Q (Stone, IAEA, INDC(NDS)-0833, 2021). A site's number counts its element's sites in the structure's order.", "Spin–orbit coupling is left out, which can move the gradients at and beside Tl. In our tests it moved some heavy elements' by next to nothing, and Bi's in Bi₂Se₃ by over half.", "We haven't compared a gradient at Tl with measurement, so the known error doesn't cover it.", "The remaining notes are on the crystal's structure and ground state.", "Without spin–orbit coupling, the gap in r²SCAN+rVV10 of a halide of Tl or Pb is typically about 10% too narrow.", "With spin–orbit coupling a gap in r²SCAN+rVV10 is usually too narrow, so it needn't be nearer the real one than the gap without."], "values": {"sites": {"Rb": {"Vzz_1e21_V_per_m2": -2.12, "asymmetry": 0.25, "isotope": "87Rb", "quadrupole_coupling_size_MHz": 6.84, "highest_NQR_line_MHz": 3.46}, "Tl": {"Vzz_1e21_V_per_m2": 1.8, "asymmetry": 0.44}, "Al": {"Vzz_1e21_V_per_m2": 0.198, "asymmetry": 0.77, "isotope": "27Al", "quadrupole_coupling_size_MHz": 0.701, "highest_NQR_line_MHz": 0.193}, "Cl1": {"Vzz_1e21_V_per_m2": 11.3, "asymmetry": 0.1, "Vzz_axis": "towards a neighbouring Al", "isotope": "35Cl", "quadrupole_coupling_size_MHz": 22.3, "highest_NQR_line_MHz": 11.2}, "Cl2": {"Vzz_1e21_V_per_m2": 11.0, "asymmetry": 0.04, "Vzz_axis": "towards a neighbouring Al", "isotope": "35Cl", "quadrupole_coupling_size_MHz": 21.7, "highest_NQR_line_MHz": 10.9}, "Cl3": {"Vzz_1e21_V_per_m2": 11.1, "asymmetry": 0.09, "Vzz_axis": "towards a neighbouring Al", "isotope": "35Cl", "quadrupole_coupling_size_MHz": 22.0, "highest_NQR_line_MHz": 11.0}}}, "structure": {"cell": {"a": 7.219, "b": 7.633, "c": 12.802, "beta": 124.75}, "sites": [["Rb", "4e", 0.2755, 0.0672, 0.753], ["Tl", "2a", 0, 0, 0], ["Al", "2d", 0.5, 0, 0.5], ["Cl", "4e", 0.2081, 0.0154, 0.2849], ["Cl", "4e", 0.2671, 0.6618, 0.0366], ["Cl", "4e", 0.3781, 0.2381, 0.0386]], "relaxed_in": "r²SCAN+rVV10", "starting_structure": "a calculated one from the Alexandria database"}, "ground_state": {"method": "r²SCAN+rVV10", "program": "dft", "energy_above_hull_meV_per_atom": 33, "magnetic_order": "none"}, "notes_on_the_results": {"notes": ["By Löwdin's projections, Cl1's p orbital along the axis of Vzz holds 1.69 electrons, and the two across it 1.93 each on average; Cl2's p orbital along the axis of Vzz holds 1.70 electrons, and the two across it 1.93 each on average; Cl3's p orbital along the axis of Vzz holds 1.70 electrons, and the two across it 1.93 each on average. These counts move charge from anions to cations, so they compare only between sites with like neighbours, and to about 0.03 electron. In our tests such counts followed large changes of a gradient, but not always those of about 10%."]}, "run_times": {"this_property": ["r²SCAN+rVV10 single point with electric field gradients (20 atoms, 72 k-points): 16 s on 16 vCPUs (Intel Xeon).", "r²SCAN+rVV10 single point (20 atoms, 72 k-points): 21 s on 16 vCPUs (Intel Xeon).", "Together these used 9.9 vCPU-minutes."]}}